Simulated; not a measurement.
{"property": "binding of a point defect to a dislocation", "host": "AlAs", "host_structure": "zinc-blende", "dislocation": "perfect 60° dislocation", "burgers_vector": "1/2⟨110⟩, 4.02 Å long", "line": "⟨110⟩", "glide_plane": "{111}", "core": "Al core", "form": "glide set, with a 5/7 ring and a single period (rings as seen along the line)", "defect": "C in place of Al", "series": ["Substitutes for Al, and its vacancy, at the perfect 60° dislocation (Al core) in AlAs, by defect", "C in place of Al at the dislocations of AlAs, by dislocation"], "definition": "The defect's energy in the perfect crystal less that at its best place found at the core, each over the same cell without it, so that a positive value means attraction. The defect is defined by the atoms added and removed, and may take any shape. The main value has the Fermi level at the middle of each method's own gap, and on each side the charge that HSE06 makes stable there, among those found. The cores' own bands keep their filling. The guest has left its site and is bonded to Al, as when it changes places with a neighbour, both at the core and in the perfect crystal. No start had the guest and that neighbour far apart, which may be lower still.", "cell": "A periodic cell of 576 atoms, 16.1 Å long along the line, has two straight dislocations of opposite sign. Each lies 20 Å from the nearest other, and the cell was strained to cancel its mean stress, except along the line. They were begun undissociated, and the cell is too small for widely split partials. The two cores are chemically unlike, and can carry opposite charges, which shifts each one's electrostatic potential. One dislocation takes the defect.", "method": "Plane-wave PAW DFT in our DFT code, at 0 K, with no vibrations or spin–orbit coupling. Every run has a cutoff of 330 eV (the middle of its fade, and below the program's default for many elements), with our DFT code's larger frozen core for As, and Gaussian smearing of 0.01 eV. r²SCAN relaxed the structures, at its own lattice. The values in HSE06 and a dielectric-dependent r²SCAN hybrid (12.1% exact exchange, which is 1/ε∞ in r²SCAN) are single points on those. Each supercell's energy follows our DFT code's search for lower electronic states, magnetic ones included. The reference is a perfect supercell of 576 atoms with the same length along the line. Forces are under 0.02 eV/Å, at the k-point (¼, ¼, ¼). Charged cells have Kumagai and Oba's correction, with r²SCAN's static permittivity (a mean of 10.3), and the two cells are aligned by the potential at the atoms farthest from the cores. A charge counts only where our own test finds its carriers bound to the defect, and not spread through the cell or along a core. A carrier that only a hybrid's own relaxation would trap is missed.", "search": "At the core the learned potential PET-MAD made 56 relaxations, from unlike sites and from random leaps. At each charge of the main search another learned potential relaxed 36 starts. DFT relaxed 47 structures: the lowest of those and some sites picked for their strain or bonding, and at other charges its own lowest and some with a bond opened, and some in which the guest had changed places with a neighbour, on selected bonds only. The perfect crystal was searched likewise, with 17 in DFT, some from such a change of places.", "known_errors": "This kind of calculation missed its small check against measurements. In Si, r²SCAN binds neutral O 44% and neutral B 90% more strongly than measured, and neutral Au 53% more weakly, though measurements average over sites. A weaker check of sites, mostly against images of nitride alloys, passed with 9 of 10: in eight cases in GaN, AlN and diamond (four from one experiment) r²SCAN puts the solute on the observed side of the core, as its size alone would, and in GaN it picks the dislocation that gathers more Al, but not the one that gathers more Mg. Binding energies in other hosts, and the charge levels, are unchecked. In 15 repeats, a cell with 1.8 times the atoms changed r²SCAN's binding by 0.025 eV (3%) on average, and by up to 0.08 eV (20%) for a charged dopant in GaAs. In 5, a longer line changed it by 0.016 eV (1%) on average. In 29 random cases, two searches from different seeds, one twice as wide and neither with exchanges of atoms, gave main values within 0.05 eV in 25. For a vacancy and an interstitial in SiC they differed by 0.6 and 0.7 eV (19 and 66%). In 6 cases the energy at some charge differed by over 0.1 eV, so the other charges and the levels are less sure. On 67 bindings in 14 semiconductors, r²SCAN in VASP differed by 0.024 eV (2%) on average, and at most by 0.18 eV (43%), for Cu in InP. That leaves out five in which VASP ended in another spin state, and those in which it gave no value. In 58 tests of r²SCAN, PBEsol and RPBE on small cells, these settings gave forces within 0.5% of those at 600 eV with the default cores.", "doubts": ["A charged defect's binding here includes the electrostatic potential of a charged line, which depends on the distance to the other core, and in a real crystal on its screening."], "charge": {"at_the_core": -1, "in_the_perfect_crystal": 0}, "binding_energy_eV": {"r²SCAN": 3.66, "HSE06": 3.61, "dielectric-dependent r²SCAN hybrid": 3.76}, "agreement": "All find attraction. They span 0.15 eV, or 4% of their mean size.", "by_charge": {"+1": {"r²SCAN at the core": "2 Al + 2 As at 2.02–2.07 Å, 0.0 μB, and metastable, as freeing carriers to a band gains 0.46 eV", "r²SCAN in the perfect crystal": "1 As + 3 Al at 2.00–2.10 Å, 0.0 μB"}, "0": {"r²SCAN at the core": "1 As + 3 Al at 1.98–2.01 Å, 1.0 μB", "r²SCAN in the perfect crystal": "1 As + 3 Al at 2.05–2.06 Å, 1.0 μB", "binding_eV": {"r²SCAN": 3.29, "HSE06": 3.26}}, "−1": {"r²SCAN at the core": "1 As + 3 Al at 1.99–2.00 Å, 0.0 μB", "r²SCAN in the perfect crystal": "3 Al + 1 As at 2.02–2.08 Å, 0.0 μB", "binding_eV": {"r²SCAN": 3.89, "HSE06": 3.97}}, "−2": {"r²SCAN at the core": "1 As + 3 Al at 1.99–2.00 Å, 1.0 μB, but not stable while the clean core is neutral, so the core itself may hold these carriers", "r²SCAN in the perfect crystal": "3 Al + 1 As at 1.99–2.05 Å, 1.0 μB, and metastable, as freeing carriers to a band gains 0.21 eV"}, "−3": {"r²SCAN at the core": "1 As + 3 Al at 1.99–2.00 Å, 0.0 μB, but not stable while the clean core is neutral, so the core itself may hold these carriers", "r²SCAN in the perfect crystal": "3 Al + 1 As at 1.96–2.09 Å, 0.0 μB, and metastable, as freeing carriers to a band gains 0.59 eV"}}, "charge_levels": {"about": "Transitions between the charges that count, in eV above the perfect crystal's valence edge, so with no shallow, hydrogen-like ones. HSE06 has only the charges that r²SCAN makes stable, or nearly so, in or near its gap, at the core or in the crystal. The core's are given only within the window in which the clean core stays neutral, as judged by the clean array's bands and by opening or forming a bond to trap two carriers, with like trials of one.", "r²SCAN": {"crystal's_gap": 1.81, "in_the_perfect_crystal": {"+1/0": 0.69, "0/−1": 1.14}, "window": [0.4, 1.21], "at_the_core": {"0/−1": 0.54}, "binding_eV_with_the_Fermi_level_at_the_window's_ends": [3.0, 3.89]}, "HSE06": {"crystal's_gap": 2.09, "in_the_perfect_crystal": {"+1/0": 1.01, "0/−1": 1.4}, "window": [0.43, 1.48], "at_the_core": {"0/−1": 0.7}, "binding_eV_with_the_Fermi_level_at_the_window's_ends": [2.69, 3.97]}}, "by_place": {"about": "r²SCAN's binding at each unlike place that it relaxed, with the charge +1 there and in the perfect crystal. It leaves out 6 where the defect didn't hold that charge or the other dislocation changed, which may be lower. In the crystal the guest has changed places with a neighbour, so a place where it has kept its site is omitted, unless that is the best. Where the guest has left its site, x and y are its own, and the volume is that site's.", "columns": ["x from the core's middle (Å)", "y", "the clean site's volume (% over the crystal's)", "nearest atoms", "binding (eV)"], "rows": [[-0.2, 1.1, 18.6, "2 Al + 2 As at 2.02–2.07 Å", 2.14], [-0.5, 3.4, -6.5, "1 As + 3 Al at 1.96–2.05 Å", 0.88]]}, "structures_in_r²SCAN": {"about": "Of the main states. Atoms are given in Å from the guest, with z along the line, and at the core y normal to {111}. The crystal's nearest neighbours are 2.46 Å apart. A Löwdin charge depends on its basis, and suits only a comparison of the two places.", "clean_core": {"period_ang": 4.02, "in_8.03_ang_of_line": {"rings_of_3_4_5_or_7_atoms": {"5": 2, "7": 6}, "atoms_without_their_four_usual_neighbours": {"Al bonded to 1 Al and 2 As": 2, "Al bonded to 1 Al and 3 As": 2}}, "shortest_and_longest_bonds_ang": {"Al–As": [2.38, 2.64], "Al–Al": [2.53, 2.53]}, "least_and_greatest_bond_angle_deg": [92, 141]}, "at_the_core": {"ang_from_the_core's_middle": 3.4, "side": "the extra half-plane's (compressed)", "clean_site's_Voronoi_volume_percent_over_the_crystal's": 18.6, "clean_site's_neighbours": {"Al": 1, "As": 2}, "electron's_potential_energy_at_the_clean_site_over_the_far_atoms'_eV": -0.04, "nearest_atoms": "1 As + 3 Al at 1.99–2.00 Å", "ang_off_its_site": 2.5, "host_atoms_that_moved_over_0.3_bonds": 1, "Lowdin_charge_e": -0.95, "moment_added_to_the_cell_muB": 0.0, "charge_correction_eV": 0.07, "shape": "The guest has left its site and is bonded to Al, as when it changes places with a neighbour. The clean site is the one that it has left.", "atoms": ["C 0.00 0.00 0.00", "As 0.34 -1.96 -0.14", "Al -0.93 0.54 1.68", "Al -0.95 0.60 -1.66", "Al 1.89 0.64 -0.19", "As 3.19 -0.15 1.70", "As -3.20 -0.35 -1.75", "Al 0.36 -2.37 -2.82", "As -1.15 2.97 1.98", "Al 2.58 -2.44 1.22", "As 2.21 3.04 -0.18", "As -1.17 3.01 -1.96", "As -1.54 -3.45 0.55", "As -0.02 -0.17 -3.85", "As -3.19 -0.29 2.18", "As -0.02 -0.15 3.88", "As 3.22 -0.24 -2.16", "Al -2.88 -2.78 -1.50", "Al 1.10 3.84 1.85"]}, "in_the_perfect_crystal": {"nearest_atoms": "1 As + 3 Al at 2.05–2.06 Å", "ang_off_its_site": 2.5, "host_atoms_that_moved_over_0.3_bonds": 1, "Lowdin_charge_e": -0.91, "moment_added_to_the_cell_muB": 1.0, "guest's_Hirshfeld_moment_muB": 0.11, "relaxation_volume_from_the_cell's_pressure_ang3": -22.9, "shape": "The guest has left its site and is bonded to Al, as when it changes places with a neighbour.", "atoms": ["C 0.00 0.00 0.00", "As 0.00 -2.05 0.00", "Al 1.95 0.66 0.00", "Al -0.97 0.66 -1.69", "Al -0.97 0.66 1.69", "As -1.13 3.15 -1.96", "As -1.13 3.15 1.97", "As 2.27 3.15 0.00", "As -3.38 -0.02 -1.97", "As 3.39 -0.02 -1.94", "As -3.38 -0.02 1.97", "As 3.39 -0.02 1.95", "As -0.01 -0.01 -3.92", "As -0.01 -0.02 3.92", "As 1.17 -3.26 -2.02", "As -2.33 -3.26 0.00", "As 1.17 -3.26 2.03"]}}, "run_times": ["r²SCAN relaxation of the host alone in the dipole's cell, with a search for lower electronic states, in our DFT code (576 atoms): 31 s on one H100.", "a search of a defect's sites and shapes, with the learned potential PET-MAD, 2 runs (576 atoms): 145 to 323 s each on 16 vCPUs (AMD EPYC 9755, Intel Xeon).", "r²SCAN relaxation of the defect in the dipole's cell, with a search for lower electronic states, in our DFT code, 47 runs (576 atoms): 30 to 213 s each on one H100.", "relaxations with a learned potential, and not DFT, 10 runs (576 atoms): 2 to 12 s each on one shared H100.", "r²SCAN relaxation of the host after the guest has left, in the dipole's cell, with a search for lower electronic states, in our DFT code, 8 runs (576 atoms): 34 to 47 s each on one H100.", "HSE06 single point of the defect in the dipole's cell, with a search for lower electronic states, in our DFT code, 4 runs (576 atoms): 50 to 55 s each on one H100.", "HSE06 single point of the host alone in the dipole's cell, with a search for lower electronic states, in our DFT code (576 atoms): 49 s on one H100.", "r²SCAN relaxation of carriers that the clean core traps, in the dipole's cell, with a search for lower electronic states, in our DFT code, 6 runs (576 atoms): 59 to 169 s each on one H100.", "HSE06 single point of carriers that the clean core traps, in the dipole's cell, with a search for lower electronic states, in our DFT code, 3 runs (576 atoms): 52 to 53 s each on one H100.", "dielectric-dependent r²SCAN hybrid single point of the defect in the dipole's cell, with a search for lower electronic states, in our DFT code (576 atoms): 70 s on one H100.", "dielectric-dependent r²SCAN hybrid single point of the host alone in the dipole's cell, with a search for lower electronic states, in our DFT code (576 atoms): 70 s on one H100.", "r²SCAN relaxation of the host alone in the perfect supercell, with a search for lower electronic states, in our DFT code (576 atoms): 24 s on one H100.", "r²SCAN relaxation of the defect in the perfect supercell, with a search for lower electronic states, in our DFT code, 17 runs (576 atoms): 27 to 76 s each on one H100.", "HSE06 single point of the defect in the perfect supercell, with a search for lower electronic states, in our DFT code, 4 runs (576 atoms): 46 to 54 s each on one H100.", "HSE06 single point of the host alone in the perfect supercell, with a search for lower electronic states, in our DFT code (576 atoms): 50 s on one H100.", "dielectric-dependent r²SCAN hybrid single point of the defect in the perfect supercell, with a search for lower electronic states, in our DFT code (576 atoms): 74 s on one H100.", "dielectric-dependent r²SCAN hybrid single point of the host alone in the perfect supercell, with a search for lower electronic states, in our DFT code (576 atoms): 72 s on one H100."]}